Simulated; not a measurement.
{"formula": "Ba2LaCu2TaO8", "space_group": "P4/mmm", "property": "Bader charges", "method": {"name": "r²SCAN, with Bader's analysis of the density", "program": "our DFT code", "known_error": "In our tests on over 100 crystals, our DFT code's and VASP's mean charges of an element differed by 0.01 e in the median, and by about 0.3 e at most, in perchlorates, where our DFT code's match a calculation with all the electrons."}, "notes": ["Sites are numbered by element in the order of the structure's list, and are given only where an element's atoms differ by 0.05 e or more.", "A Bader charge is not an oxidation state: in a salt it's usually smaller, and in an alloy it also counts how the atoms share the space.", "Our own script averages the atoms' charges, and gives any maximum of the density on a bond between two like atoms of a non-metal or metalloid to those atoms.", "The values leave out spin–orbit coupling.", "The remaining notes are on the crystal's structure and ground state.", "r²SCAN can choose the wrong magnetic order, or give one to a crystal that really has none."], "caution": "The crystal's structure or ground state is in some doubt; see the notes after the results.", "structure": {"cell": {"a": 3.967, "c": 12.09}, "sites": [["Ba", "2g", 0, 0, 0.3055], ["La", "1a", 0, 0, 0], ["Cu", "2h", 0.5, 0.5, 0.1445], ["Ta", "1d", 0.5, 0.5, 0.5], ["O", "2e", 0, 0.5, 0.5], ["O", "2h", 0.5, 0.5, 0.3376], ["O", "4i", 0, 0.5, 0.1302]], "relaxed_in": "r²SCAN", "starting_structure": "a calculated one from the Materials Project"}, "values": {"mean_charges_e": {"Ba": 1.59, "La": 2.12, "Cu": 1.08, "Ta": 3.0, "O": -1.31}, "charges_of_unlike_sites_e": {"O1": -1.34, "O2": -1.35, "O3": -1.27}, "mean_basin_volumes_Å3": {"Ba": 21.8, "La": 17.1, "Cu": 10.3, "Ta": 8.7, "O": 12.5}}, "ground_state": {"method": "r²SCAN", "program": "our DFT code", "energy_above_hull_meV_per_atom": 0, "magnetic_order": "antiferromagnetic"}, "notes_on_the_results": {"notes": ["The remaining notes are on the crystal's structure and ground state.", "Without a U, the gap in r²SCAN of a compound with moments on an open d shell can be several times too narrow."]}, "run_times": {"this_property": ["Our DFT code, r²SCAN single point with Bader charges (28 atoms, 100 k-points, spin-polarised): 51 s on 16 vCPUs (AMD EPYC)."]}}